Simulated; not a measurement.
{"formula": "Dy2Sn2O7", "space_group": "Fd-3m", "property": "Mössbauer parameters", "of": {"nucleus": "119Sn"}, "method": {"name": "r²SCAN", "program": "our DFT code", "known_error": "In our tests its isomer shifts missed 27 measured ones by 0.12 mm/s on average, and its splittings were typically a quarter off, and too large for tin(II)."}, "notes": ["The parameters are for atoms at rest. Velocities are for the γ ray of 23.87 keV. The splitting has the sign of eQVzz, for the excited level's tabulated quadrupole moment Q of −132 mb (Stone, IAEA, INDC(NDS)-0833, 2021).", "The isomer shift is against CaSnO₃ or SnO₂, from the density at the nucleus by a straight line that is fitted to the measured shifts of 27 sites. How well it ranks similar crystals hasn't been tested. Any hyperfine field from the 4f moments of Dy is left out.", "Spin–orbit coupling is left out, which can move the gradients at and beside Sn. In our tests it moved some heavy elements' by next to nothing, and Bi's in Bi₂Se₃ by over half.", "The remaining notes are on the crystal's structure and ground state.", "Dy is calculated as trivalent, with its 4f electrons held in the core, so their moment and levels are left out. Its PAW file is pslibrary's, regenerated with an added f projector that was set by agreement with VASP.", "The gap in r²SCAN is usually too narrow, but the 4f levels that are left out, above all Pr's and Tb's, can really lie inside a wide gap, and make the real one narrower still.", "The ground state's values with spin–orbit coupling are our DFT code's without it, plus the changes that VASP finds in r²SCAN, since our DFT code can't add it with our PAW files that hold 4f electrons in the core."], "structure": {"origin_choice": 2, "cell": {"a": 10.385}, "sites": [["Dy", "16c", 0, 0, 0], ["Sn", "16d", 0.5, 0.5, 0.5], ["O", "8a", 0.125, 0.125, 0.125], ["O", "48f", 0.4119, 0.125, 0.125]], "relaxed_in": "r²SCAN", "starting_structure": "a calculated one from the Materials Project"}, "values": {"sites": {"Sn": {"isomer_shift_mm_per_s": 0.11, "quadrupole_splitting_mm_per_s": -0.81, "Vzz_1e21_V_per_m2": 9.77, "asymmetry": 0, "Vzz_axis": "along ⟨111⟩"}}}, "ground_state": {"method": "r²SCAN", "program": "our DFT code", "energy_above_hull_meV_per_atom": 0, "magnetic_order_without_4f_moments": "none"}, "notes_on_the_results": {"notes": ["By Löwdin's projections, Sn's valence shell holds 0.81 s and 1.49 p electrons, of which the p orbital along the axis of Vzz holds 0.48 electrons, and the two across it 0.50 each on average. These counts move charge from anions to cations, so they compare only between sites with like neighbours, and to about 0.03 electron. In our tests an imbalance of under 0.2 electron followed the gradient poorly. In a few test crystals an s electron was worth about +3.6 mm/s of shift, and a p electron −0.4."]}, "run_times": {"this_property": ["Our DFT code, r²SCAN single point with electric field gradients (22 atoms, 5×5×5 k-mesh): 10 s on 4 vCPUs (AMD EPYC).", "Our DFT code, r²SCAN single point (22 atoms, 5×5×5 k-mesh): 13 s on 4 vCPUs (AMD EPYC).", "Together these used 92 vCPU-seconds."]}}